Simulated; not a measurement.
{"formula": "RbCd2PuCl8", "space_group": "P-1", "property": "relaxed structure and formation energy", "method": {"name": "r²SCAN+rVV10", "program": "dft", "known_error": "On compounds of Pa to Cm in our tests, with or without rVV10, it missed over 50 measured formation enthalpies by 0.07 to 0.08 eV per atom and 147 volumes by 2.2% on average."}, "notes": ["A learned potential took the relaxation's first steps, and DFT finished it. No distortion of lower symmetry was looked for, except any that an order of spins or orbitals brings, so the crystal may be unstable against one.", "The values with spin–orbit coupling rest on a further run, with no atom moved and the spins started along c. All the others leave it out. With Pa to Cm we haven't tested the coupling's effect on the formation energy against measurement, and it can differ much between functionals and between programs.", "The hull is built from a list of measured and predicted phases of these elements, in the same method. Most of those were relaxed by a learned potential and then loosely by DFT, which in a few left the potential's cell as it was.", "In our tests the cohesive energies of Th to Cm missed by up to 1 eV per atom.", "The density takes Pu's mass number as 244.", "A label such as Cl1 counts that element's sites, in the structure's order.", "The formation energy is relative to bcc Rb, hcp Cd, distorted δ-Pu (not its usual form, antiferromagnetic in r²SCAN+rVV10, unlike the real metal) and Cl₂ molecules.", "Our list of phases has no other structure of this formula, so none was compared.", "A partly filled 5f shell has several states in r²SCAN, and a calculation can end in one that is up to 0.1 eV per atom above the lowest, with another gap and another ranking of the magnetic orders.", "The moments on plutonium are the spins alone, without the orbital moment, which opposes the spin and is usually as large or larger. The real moments on plutonium, and their order, may be quite different, or they may vanish. With five 5f electrons plutonium's real moment is about 1 μB at most, and with six it is zero, so a larger spin here doesn't mean a larger real moment.", "Plutonium has no stable isotope, so this crystal is radioactive.", "With spin–orbit coupling a gap in r²SCAN+rVV10 is usually too narrow, so it needn't be nearer the real one than the gap without.", "r²SCAN+rVV10 can choose the wrong magnetic order, or give one to a crystal that really has none."], "caution": "Some of these results are doubtful; see the notes after them.", "structure": {"cell": {"a": 6.192, "b": 6.542, "c": 9.036, "alpha": 75.99, "beta": 81.02, "gamma": 82.31}, "sites": [["Rb", "1a", 0, 0, 0], ["Cd", "2i", 0.4697, 0.4576, 0.2222], ["Pu", "1b", 0, 0, 0.5], ["Cl", "2i", 0.1281, 0.687, 0.7434], ["Cl", "2i", 0.2187, 0.7723, 0.299], ["Cl", "2i", 0.3286, 0.2421, 0.4886], ["Cl", "2i", 0.4083, 0.2573, 0.0281]], "relaxed_in": "r²SCAN+rVV10", "before_relaxation": {"source": "a calculated one from the Alexandria database", "space_group": "P-1", "cell": {"a": 6.57, "b": 6.731, "c": 9.291, "alpha": 78.65, "beta": 80.26, "gamma": 79.62}, "sites": [["Rb", "1a", 0, 0, 0], ["Cd", "2i", 0.4558, 0.4476, 0.2176], ["Pu", "1b", 0, 0, 0.5], ["Cl", "2i", 0.171, 0.7289, 0.7267], ["Cl", "2i", 0.2273, 0.7832, 0.2909], ["Cl", "2i", 0.2933, 0.2464, 0.4655], ["Cl", "2i", 0.361, 0.3005, 0.0098]]}}, "values": {"formation_energy_eV_per_atom": -1.863, "energy_above_hull_meV_per_atom": 95, "cohesive_energy_eV_per_atom": 3.34, "band_gap_eV": 1.02, "gap_is_direct": true, "least_direct_gap_eV": 1.02, "density_g_per_cm3": 3.99, "volume_Å3_per_atom": 29.08, "magnetic_order": "ferromagnetic", "kind_of_order_is_decided_in_this_method": false, "net_moment_μB_per_formula_unit": 5.0, "formation_energy_with_spin_orbit_eV_per_atom": -1.853, "band_gap_with_spin_orbit_eV": 0.89, "dimensions_of_bonding": 3, "is_polar": false, "nearest_neighbours_Å": {"Cd–Cl": 2.53, "Pu–Cl": 2.71, "Rb–Cl": 3.16}, "neighbours": {"Rb": "8 Cl (6 at 3.16 to 3.39 and 2 at 3.82 Å)", "Cd": "5 Cl at 2.53 to 2.64 Å", "Pu": "6 Cl (2 at 2.71, 2 at 2.72 and 2 at 2.75 Å) [PuCl₆ octahedron, angles 84 to 96°]", "Cl1 and Cl2": "1 Cd at 2.58 Å, 1 Pu at 2.71 to 2.75 Å and 1 Rb at 3.16 to 3.39 Å", "Cl3": "1 Cd at 2.56 Å and 1 Pu at 2.72 Å", "Cl4": "2 Cd at 2.53 and 2.64 Å (97° apart) and 2 Rb at 3.29 and 3.82 Å"}, "shortest_distances_of_other_pairs_Å": {"Cd–Cd": 3.88}, "lowest_mixture_of_other_formulas": [{"formula": "RbCdCl3", "space_group": "Pnma", "share_of_atoms": 0.417, "formation_energy_eV_per_atom": -1.829, "structure_is_from": "the Materials Project"}, {"formula": "PuCl3", "space_group": "P6_3/m", "share_of_atoms": 0.333, "formation_energy_eV_per_atom": -2.514, "structure_is_from": "the Materials Project"}, {"formula": "CdCl2", "space_group": "R-3m", "share_of_atoms": 0.25, "formation_energy_eV_per_atom": -1.429, "structure_is_from": "the Materials Project"}], "energy_above_that_mixture_meV_per_atom": 95}, "notes_on_the_results": {"notes": ["The lowest orders that were compared lie within 1 meV per magnetic atom of each other, so in this method the crystal would order only below about 10 K, if at all, unless other pairs of spins couple more strongly.", "The crystal's relaxation moved far from the starting structure.", "Through its 5 Cl, Cd shares an edge with 1 Cd, and corners with 3 Pu. Through its 6 Cl, Pu shares corners with 6 Cd. That count leaves out Rb.", "The magnetic order is undecided, since the lowest states are too close to rank with confidence.", "The band gap is direct, at the zone-boundary point k = (0.5, 0.5, 0.5). Both edges of the gap belong to the majority spin. The valence bands are as high at the zone-boundary point k = (0.5, 0, 0.5), to within 0.01 eV. The conduction bands are as low at a point near k = (0.22, 0.31, −0.23), to within 0.01 eV. r²SCAN puts the filled 5f levels of plutonium too high and the empty ones too low, so the real gap may be much wider than r²SCAN's, as it was by 1.5 to 2 eV in our tests of three dioxides. Here k is in the reciprocal axes of the conventional cell."]}, "run_times": {"relaxation_and_ground_state": ["The learned potential PET-OMat, first guess at the structure, which DFT may not use (12 atoms): 12 s on 4 vCPUs (AMD EPYC).", "r²SCAN+rVV10 single point, 22 runs (spin-polarised): from 16 s (12 atoms, 24 k-points, light settings) to 7.9 min (24 atoms, 60 k-points) on 16 vCPUs, summing to 27 min.", "r²SCAN+rVV10 single point (12 atoms, 18 k-points, spin-polarised, light settings): 32 s on 4 vCPUs (Intel Xeon).", "r²SCAN+rVV10 relaxation, 2 runs (12 atoms, 32 k-points, spin-polarised): 1.9 min (2 steps) and 17 min (15 steps) on 16 vCPUs.", "r²SCAN+rVV10 single point with band energies, 3 runs (12 atoms, spin-polarised): from 42 s (18 k-points, bands at 20 k-points) to 2.8 min (120 k-points, bands at 132 k-points) on 16 vCPUs (Intel Xeon), summing to 5.9 min.", "r²SCAN+rVV10+SOC single point with band energies, 2 runs (12 atoms, 18 k-points): 2.3 min (bands at 20 k-points) and 7.8 min (with a search for the band edges over many further k-points) on 16 vCPUs (Intel Xeon).", "Together these used 17 vCPU-hours."]}}